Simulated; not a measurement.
{"formula": "Ra2UO3N", "space_group": "Immm", "property": "Bader charges", "method": {"name": "r²SCAN, with Bader's analysis of the density", "program": "our DFT code", "known_error": "In our tests on over 100 crystals, our DFT code's and VASP's mean charges of an element differed by 0.01 e in the median, and by about 0.3 e at most, in perchlorates, where our DFT code's match a calculation with all the electrons."}, "notes": ["A Bader charge is not an oxidation state: in a salt it's usually smaller, and in an alloy it also counts how the atoms share the space.", "Our own script averages the atoms' charges, and gives any maximum of the density on a bond between two like atoms of a non-metal or metalloid to those atoms.", "The values leave out spin–orbit coupling.", "The remaining notes are on the crystal's structure and ground state.", "Nearly all the compounds of Ra from which the hull is built are copies of like elements' compounds, so a missing competing phase is likelier than usual.", "A partly filled 5f shell has several states in r²SCAN, and a calculation can end in one that is up to 0.1 eV per atom above the lowest, with another gap and another ranking of the magnetic orders.", "The ground state's moments on uranium are the spins alone, without the orbital moments that spin–orbit coupling brings. The real moments on uranium, and their order, may be quite different, or they may vanish.", "r²SCAN puts the filled 5f levels of uranium too high and the empty ones too low, so the real gap may be much wider than r²SCAN's, as it was by 1.5 to 2 eV in our tests of three dioxides.", "With spin–orbit coupling a gap in r²SCAN is usually too narrow, so it needn't be nearer the real one than the gap without.", "r²SCAN can choose the wrong magnetic order, or give one to a crystal that really has none."], "caution": "The crystal's structure or ground state is in some doubt; see the notes after the results.", "structure": {"cell": {"a": 4.341, "b": 4.466, "c": 14.029}, "sites": [["Ra", "4i", 0, 0, 0.353], ["U", "2a", 0, 0, 0], ["O", "2d", 0.5, 0, 0.5], ["O", "4i", 0, 0, 0.1563], ["N", "2b", 0, 0.5, 0.5]], "relaxed_in": "r²SCAN", "starting_structure": "a guess, made by putting other elements into another crystal's structure, with its cell estimated from like compounds, by learned potentials and a fit to DFT's volumes"}, "values": {"mean_charges_e": {"Ra": 1.56, "U": 2.55, "O": -1.36, "N": -1.57}, "mean_basin_volumes_Å3": {"Ra": 28.9, "U": 15.2, "O": 16.1, "N": 14.8}}, "ground_state": {"method": "r²SCAN", "program": "our DFT code", "energy_above_hull_meV_per_atom": 0, "magnetic_order": "antiferromagnetic"}, "notes_on_the_results": {"notes": ["The remaining notes are on the crystal's structure and ground state.", "One compound that might be among its lowest competing phases, Ra₁₇U₁₁O₄₂ (structure by analogy, space group P-1, with 70 atoms in its primitive cell), went uncalculated, so the energy above the hull may be too low."]}, "run_times": {"this_property": ["Our DFT code, r²SCAN single point with Bader charges (14 atoms, 144 k-points, spin-polarised): 41 s on 16 vCPUs (Intel Xeon)."]}}